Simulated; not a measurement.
{"formula": "RbNa2BiF6", "space_group": "R3", "property": "relaxed structure and formation energy", "method": {"name": "r²SCAN", "program": "dft", "known_error": "On oxides and halides in our tests, it missed measured formation enthalpies by 0.07 eV per atom and volumes by 1% on average. Its competing phases and elements may have used any of our builds. Put on one zero, their energies agreed within 0.13 meV per atom in nine of ten, but about one magnetic run in fifty ended in another state."}, "notes": ["A learned potential took the relaxation's first steps, and DFT finished it. No distortion of lower symmetry was looked for, except any that an order of spins or orbitals brings, so the crystal may be unstable against one.", "The values with spin–orbit coupling rest on a further run, with no atom moved. All the others leave it out. In our tests on four compounds of Pb, formation energies lay 0.12 eV per atom below measured enthalpies on average without the coupling, and 0.03 below with it.", "The hull is built from a list of measured and predicted phases of these elements, in the same method. Most of those were relaxed by a learned potential and then loosely by DFT, which in a few left the potential's cell as it was.", "Without spin–orbit coupling, which lowers free atoms of Tl, Pb, Bi and Po, the cohesive energy is too high.", "A label such as Na1 counts that element's sites, in the structure's order.", "The formation energy is relative to bcc Rb, bcc Na, rhombohedral Bi and F₂ molecules.", "Our list of phases has no other structure of this formula, so none was compared.", "Without spin–orbit coupling, the gap in r²SCAN of a compound of Pb, Bi or Po can be far wider than the real one, as it is in PbTe and Bi₂Te₃.", "With spin–orbit coupling a gap in r²SCAN is usually too narrow, so it needn't be nearer the real one than the gap without."], "values": {"formation_energy_eV_per_atom": -2.829, "energy_above_hull_meV_per_atom": 16, "cohesive_energy_eV_per_atom": 3.87, "band_gap_eV": 5.38, "gap_is_direct": false, "least_direct_gap_eV": 5.43, "density_g_per_cm3": 4.62, "volume_Å3_per_atom": 16.32, "magnetic_order": "none", "formation_energy_with_spin_orbit_eV_per_atom": -2.773, "band_gap_with_spin_orbit_eV": 4.79, "least_direct_gap_with_spin_orbit_eV": 4.84, "dimensions_of_bonding": 3, "is_polar": true, "nearest_neighbours_Å": {"Bi–F": 2.2, "Na–F": 2.23, "Rb–F": 2.72}, "neighbours": {"Rb": "9 F (3 at 2.72, 3 at 2.99 and 3 at 3.38 Å) [3 more F at 3.53 Å]", "Na1": "6 F (3 at 2.28 and 3 at 2.30 Å) [NaF₆ octahedron, angles 73 to 103°]", "Na2": "6 F (3 at 2.23 and 3 at 2.35 Å) [NaF₆ octahedron, angles 71 to 99°]", "Bi": "6 F (3 at 2.20 and 3 at 2.34 Å)", "F1": "2 Na at 2.23 and 2.30 Å, 1 Bi at 2.34 Å and 2 Rb at 2.99 and 3.38 Å", "F2": "1 Bi at 2.20 Å, 2 Na at 2.28 and 2.35 Å and 1 Rb at 2.72 Å"}, "shortest_distances_of_other_pairs_Å": {"Na–Bi": 3.3, "Rb–Na": 3.48}, "lowest_mixture_of_other_formulas": [{"formula": "RbBiF4", "space_group": "Pnma", "share_of_atoms": 0.6, "formation_energy_eV_per_atom": -2.774, "structure_is_by_analogy": true}, {"formula": "NaF", "space_group": "Fm-3m", "share_of_atoms": 0.4, "formation_energy_eV_per_atom": -2.951, "structure_is_from": "the Materials Project"}], "energy_above_that_mixture_meV_per_atom": 16}, "structure": {"cell": {"a": 6.12, "c": 15.097}, "sites": [["Rb", "3a", 0, 0, 0], ["Na", "3a", 0, 0, 0.2307], ["Na", "3a", 0, 0, 0.7443], ["Bi", "3a", 0, 0, 0.526], ["F", "9b", 0.0327, 0.3322, 0.8164], ["F", "9b", 0.1232, 0.7416, 0.2953]], "relaxed_in": "r²SCAN", "before_relaxation": {"source": "a calculated one from the Alexandria database", "space_group": "R3", "cell": {"a": 6.2, "c": 15.839}, "sites": [["Rb", "3a", 0, 0, 0], ["Na", "3a", 0, 0, 0.2224], ["Na", "3a", 0, 0, 0.7366], ["Bi", "3a", 0, 0, 0.5229], ["F", "9b", 0.0224, 0.3361, 0.8055], ["F", "9b", 0.1159, 0.7386, 0.2876]]}}, "notes_on_the_results": {"notes": ["Through its 6 F, Na1 shares edges with 3 Bi, and corners with 6 Na (Na–F–Na 138 to 149°). Through its 6 F, Na2 shares a face with 1 Bi, and corners with 6 Na (Na–F–Na 138 to 149°) and 3 Bi. Through its 6 F, Bi shares a face with 1 Na, edges with 3 Na, and corners with 3 Na. That count leaves out Rb.", "No moments survive from a start with parallel spins.", "The band gap is indirect, from a point near k = (0, 0.38, 1.37) to the zone-boundary point k = (0, 0, 1.5). The least direct gap lies at the zone-boundary point k = (0, 0, 1.5). Here k is in the reciprocal axes of the conventional cell."]}, "run_times": {"relaxation_and_ground_state": ["The learned potential PET-MAD, first guess at the structure, which DFT may not use (10 atoms): 29 s on 4 vCPUs (AMD EPYC).", "r²SCAN single point, 3 runs (10 atoms): from 7 s (50 k-points) to 22 s (6×6×6 k-mesh) on 4 vCPUs (Intel Xeon), summing to 40 s.", "r²SCAN relaxation (10 atoms, 4×4×4 k-mesh, 6 steps): 22 s on 4 vCPUs (Intel Xeon).", "r²SCAN single point with band energies, 2 runs (10 atoms, 4×4×4 k-mesh): 8 s (bands at 34 k-points) and 10 s (bands at 81 k-points) on 4 vCPUs (AMD EPYC).", "r²SCAN+SOC single point with band energies, 2 runs (10 atoms, 50 k-points): 5 s (bands at 10 k-points) and 9 s (with a search for the band edges over many further k-points) on 16 vCPUs (AMD EPYC).", "Together these used 11 vCPU-minutes."]}}